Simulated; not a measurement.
{"material": "amorphous Ta₅₄Nb₄₆ oxide", "nominal_atomic_percent": {"Nb": 13.14, "O": 71.43, "Ta": 15.43}, "how_its_cells_were_made": "The learned potential PET-MAD-S 1.6 cooled 6 melts of about 98 atoms (starting temperature 3800 to 4400 K) at 83 to 97 K/ps, with its pressure corrected to DFT's, to 45% of their starting temperature, and then to 300 K in a few ps. VASP, in r²SCAN+rVV10 without spin, then relaxed each glass's atoms and volume at 0 K. Springs kept the hot anions from pairing. So fast a quench leaves more disorder than a real glass has, and the composition may really crystallise or unmix.", "cell": "Number 4 of 6. One cell's values scatter about the glass's.", "atoms_in_the_cell": {"Nb": 13, "O": 70, "Ta": 15}, "structure": {"method": "A learned potential's quench, last relaxed in r²SCAN+rVV10 by our DFT code.", "cubic_cell_side_angstrom": 11.427, "positions_angstrom": {"Nb": [[10.54, 3.2, 5.44], [9.72, 0.56, 10.11], [3.17, 4.86, 5.77], [4.22, 11.2, 0.48], [7.89, 2.37, 3.89], [4.12, 8.13, 10.39], [1.59, 1.44, 7.12], [2.73, 11.02, 3.28], [7.28, 9.36, 9.41], [10.71, 2.9, 1.38], [4.83, 1.49, 5.75], [8.96, 8.09, 5.23], [6.31, 8.38, 1.63]], "O": [[7.73, 6.53, 5.19], [4.91, 5.67, 4.79], [1.14, 2.41, 8.61], [3.25, 0.73, 1.73], [4.13, 0.75, 4.24], [7.33, 9.0, 7.38], [1.0, 2.5, 5.75], [4.98, 7.49, 0.46], [10.29, 9.19, 1.04], [4.81, 8.54, 5.72], [8.96, 10.36, 9.55], [10.12, 1.58, 8.64], [8.12, 7.48, 9.27], [9.55, 2.65, 2.97], [9.56, 9.9, 5.75], [1.72, 4.81, 6.93], [9.27, 0.39, 0.96], [6.46, 4.61, 6.79], [7.01, 5.6, 0.3], [9.71, 7.91, 3.63], [8.03, 1.41, 10.32], [11.36, 6.61, 1.98], [6.18, 2.69, 4.9], [10.72, 2.57, 10.89], [5.44, 7.61, 3.11], [5.36, 8.45, 9.11], [9.47, 6.56, 11.41], [2.87, 6.82, 10.01], [1.41, 7.19, 7.9], [0.7, 9.28, 5.63], [2.67, 6.68, 2.93], [8.56, 3.69, 5.21], [5.78, 2.46, 8.45], [7.41, 9.89, 2.18], [2.71, 6.9, 5.59], [10.27, 7.38, 6.44], [3.41, 0.89, 6.9], [0.22, 1.35, 1.78], [0.4, 0.07, 6.94], [6.13, 3.0, 11.24], [6.18, 0.31, 0.49], [11.29, 11.26, 10.97], [7.87, 7.37, 1.92], [4.05, 5.73, 7.49], [3.55, 4.18, 9.32], [4.12, 3.31, 6.39], [7.09, 4.37, 3.11], [7.0, 2.12, 2.13], [2.43, 4.42, 4.13], [6.95, 9.03, 11.19], [8.88, 3.73, 0.81], [3.38, 9.79, 10.87], [3.18, 9.31, 3.87], [1.42, 0.13, 4.38], [10.09, 1.31, 5.27], [6.4, 11.05, 9.23], [0.49, 6.61, 4.54], [9.28, 4.55, 9.41], [10.57, 3.84, 7.18], [1.51, 10.27, 1.91], [0.69, 4.8, 9.5], [6.41, 5.26, 9.34], [11.22, 4.31, 4.18], [10.6, 10.77, 3.31], [4.86, 9.92, 1.72], [7.84, 0.51, 3.73], [7.33, 9.16, 4.67], [0.58, 4.14, 1.71], [6.02, 0.11, 6.22], [4.31, 0.97, 10.41]], "Ta": [[5.21, 4.35, 8.31], [10.96, 10.96, 5.17], [6.12, 1.44, 10.01], [10.84, 3.43, 9.08], [7.11, 3.94, 1.15], [6.25, 9.63, 6.05], [7.61, 0.23, 1.79], [3.86, 7.56, 4.17], [11.23, 10.87, 1.45], [1.07, 5.54, 3.14], [6.71, 4.99, 5.03], [9.78, 7.52, 1.58], [2.27, 5.53, 8.71], [0.75, 7.54, 6.18], [8.16, 5.89, 10.15]]}}, "density": {"method": "The volume that VASP's r²SCAN+rVV10 gave after the learned potential's quench.", "known_error": "It was 4% from the measured density (root mean square) in 45 oxide glasses and dense films.", "g_per_cm3": 5.61}, "thermal_conductivity": {"method": "Calculated by the harmonic theory of Allen and Feldman, in r²SCAN+rVV10 without spin, by our plane-wave PAW DFT code. That relaxed the cell's atoms again at its volume, to 0.003 eV/Å, and found its force constants by perturbation theory, at 500 eV and Γ. They were interpolated to 4×4×4 wavevectors, with the long-ranged forces of the Born charges. A mode's diffusivity sums its couplings to the others by the heat flux, and we gave that sum's delta function a Gaussian's standard deviation of 1.1 meV, which is four spacings of the lower half of the modes. The modes have Bose–Einstein statistics, and the structure is frozen at every temperature. Anharmonicity, the long free paths of sound waves, any electrons' heat and a film's interfaces are left out.", "known_error": "It usually reads low, and it failed its check on films. For about 55 bulk oxide glasses at room temperature, it gave a median 0.8 of the measured value, and 0.65 to 1.1 for eight in ten. About a quarter of those were measured as diffusivities, which we multiplied by our own heat capacities. For 19 oxide and nitride films the median was 0.8 too, but that range was 0.5 to 1.6, and it predicted the changes between one laboratory's films no better than assuming none. In–Zn and In–Ga–Zn oxides read 0.45 to 0.75, and no oxide of Hf or Zr could be checked. Other temperatures are nearly unchecked, and the cold values can be much lower still, as Si₃N₄'s was at 100 K.", "at_300_k_w_per_m_k": 0.589, "along_x_y_and_z_at_300_k_w_per_m_k": [0.608, 0.614, 0.546], "by_temperature_w_per_m_k": {"100 K": 0.314, "150 K": 0.42, "200 K": 0.495, "250 K": 0.549, "300 K": 0.589, "400 K": 0.642, "500 K": 0.672, "600 K": 0.692}}, "dielectric_response": {"method": "Perturbation theory in r²SCAN+rVV10 by our DFT code, on a shifted 2×2×2 mesh, with the ions' part from the harmonic modes at Γ. One soft mode can dominate that part in a cell.", "known_error": "These weren't themselves checked against measurements. In 356 oxide cells both constants were a median 2% above those of a method in VASP, whose static constant erred by about 25% against measured oxides. That one was 1.6 to 1.8 times too high for five of nine films with much La or Zr, and only 0.4 to 0.6 of the four highest measured constants, those of Nb₂O₅, SrTa₂O₆, LaLuO₃ and a bismuth borate.", "electronic_dielectric_constant": 4.13, "static_dielectric_constant": 18.7, "mean_born_charges_e": {"Nb": 5.86, "O": -2.46, "Ta": 6.39}}, "run_times": ["r²SCAN+rVV10 relaxation, perturbation theory with a field and Allen–Feldman sums in our DFT code (98 atoms): 536 s on 16 vCPUs (AMD EPYC)."]}